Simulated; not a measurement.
{"formula": "PtAl2", "space_group": "Fm-3m", "property": "phonon-limited electrical resistivity", "method": {"name": "Harmonic phonons and their coupling to the electrons by linear response in r²SCAN, without spin–orbit coupling, and then the Boltzmann equation, whose result our own script scales to the converged plasma energy", "program": "dft", "known_error": "In our tests it gave 0.35 to 1.6 times the measured resistivities of 37 compounds, and typically 0.85 times."}, "notes": ["The mesh of phonons stands for a supercell 13 Å wide. The electrons' smearing of 0.4 eV, with which the phonons were calculated, can hide a weak charge-density wave. For the sums over the Fermi surface, the phonons and their coupling were interpolated onto a much denser mesh.", "The wire is a square one along an edge of the cubic cell, whose walls scatter every electron diffusely. Wires in other directions may differ: in our two tests on cubic metals, they gave up to 7% more in NiAl, and about twice as much in ReO₃.", "Spin–orbit coupling is left out, which may matter with Pt.", "In our tests on 20 superconductors, λ in r²SCAN was typically 1.5 times the value inferred from experiment."], "caution": "Some of these results are doubtful; see the notes after them.", "structure": {"cell": {"a": 5.904}, "sites": [["Pt", "4a", 0, 0, 0], ["Al", "8c", 0.25, 0.25, 0.25]], "relaxed_in": "r²SCAN", "starting_structure": "a measured one from the Crystallography Open Database"}, "values": {"resistivity_300K_microohm_cm": 6.9, "resistivity_rise_300K_percent_per_K": 0.38, "resistivity_77K_microohm_cm": 1.0, "resistivity_of_8nm_wire_along_best_of_three_axes_300K_microohm_cm": 18, "current_weighted_mean_free_path_300K_nm": 13, "drude_lifetime_300K_fs": 11, "electronic_thermal_conductivity_by_wiedemann_franz_300K_W_per_m_K": 110, "plasma_energy_eV": 8.2, "root_mean_square_fermi_speed_1e6_m_per_s": 1.08, "states_of_both_spins_at_fermi_level_per_eV_per_atom": 0.38, "electron_phonon_coupling_lambda": 0.43, "transport_electron_phonon_coupling": 0.41, "phonon_energy_below_which_half_of_the_transport_coupling_lies_meV": 15, "phonon_energy_below_which_half_of_the_resistivity_at_77K_lies_meV": 10}, "ground_state": {"method": "r²SCAN", "program": "dft", "energy_above_hull_meV_per_atom": 0, "magnetic_order": "none"}, "notes_on_the_results": {"notes": ["In μΩ cm, the resistivity is 1207 times the transport coupling, λ_tr, over the square of the plasma energy in eV, times 0.93 for how fully 300 K excites the phonons, and times 0.99 for the rest: the current favours the states that scatter least, and the bands change within kT of the Fermi level. The rise with temperature and the value at 77 K are by Ziman's formula, which at 77 K lay 10 to 80% above the full Boltzmann equation in our tests.", "The mean free path isn't scaled to the converged plasma energy, and its convergence with the mesh for the Fermi surface wasn't checked. With an eighth of the points on the mesh for the Fermi surface, the resistivity comes out within 1%, and the wire's differs by under 1%. The full mesh's density of states is within 3% of the converged one. The phonons' own mesh wasn't refined. The phonons were calculated directly at none of the wavevectors that would double the primitive cell, so an instability there could be missed."]}, "run_times": {"this_property": ["r²SCAN single point (3 atoms, 6×6×6 k-mesh): 4 s on 4 vCPUs (AMD EPYC).", "r²SCAN relaxation, 2 runs (3 atoms): 6 s (9×9×9 k-mesh, 3 steps) and 7 s (16×16×16 k-mesh, 2 steps) on 4 vCPUs (AMD EPYC).", "r²SCAN DFPT electron–phonon coupling with its ground state, Boltzmann resistivity and Eliashberg equations (3 atoms, 9×9×9 k-mesh, 3×3×3 q-mesh, 24×24×24 fine k- and q-mesh): 2.8 min on 16 vCPUs (AMD EPYC).", "Together these used 45 vCPU-minutes."]}}